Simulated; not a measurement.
{"formula": "Pd2PtSe6", "space_group": "C2/m", "property": "relaxed structure and formation energy", "method": {"name": "r²SCAN+rVV10", "program": "dft", "known_error": "On layered crystals in our tests, it missed measured formation enthalpies by 0.08 eV per atom and volumes by 1.9% on average. Its competing phases and elements may have used any of our builds. Put on one zero, their energies agreed within 0.13 meV per atom in nine of ten, but about one magnetic run in fifty ended in another state."}, "notes": ["A learned potential took the relaxation's first steps, and DFT finished it. No distortion of lower symmetry was looked for, except any that an order of spins or orbitals brings, so the crystal may be unstable against one.", "The values with spin–orbit coupling rest on a further run, with no atom moved. All the others leave it out.", "The hull is built from a list of measured and predicted phases of these elements, in the same method. Most of those were relaxed by a learned potential and then loosely by DFT, which in a few left the potential's cell as it was.", "In our tests the cohesive energies of 22 transition metals missed by 0.4 eV per atom on average, and a compound carries its elements' errors in proportion.", "A label such as Se1 counts that element's sites, in the structure's order.", "The formation energy is relative to fcc Pd (ferromagnetic in r²SCAN+rVV10, unlike the real metal; the moments lower that metal by about 10 meV per Pd atom), fcc Pt and trigonal Se.", "Our list of phases has no other structure of this formula, so none was compared."], "caution": "Some of these results are doubtful; see the notes after them.", "values": {"formation_energy_eV_per_atom": -0.333, "energy_above_hull_meV_per_atom": 30, "cohesive_energy_eV_per_atom": 3.8, "band_gap_eV": 0.0, "states_at_fermi_level_per_eV_per_atom": 0.11, "unenhanced_sommerfeld_coefficient_mJ_per_K2_per_mol_of_atoms": 0.27, "density_g_per_cm3": 7.29, "volume_Å3_per_atom": 22.32, "magnetic_order": "none", "formation_energy_with_spin_orbit_eV_per_atom": -0.329, "band_gap_with_spin_orbit_eV": 0.0, "states_at_fermi_level_with_spin_orbit_per_eV_per_atom": 0.15, "dimensions_of_bonding": 2, "is_polar": false, "nearest_neighbours_Å": {"Pd–Se": 2.5, "Pt–Se": 2.5}, "neighbours": {"Pd": "6 Se (1 at 2.50 and 5 at 2.51 Å) [PdSe₆ octahedron, angles 85 to 95°]", "Pt": "6 Se (2 at 2.50 and 4 at 2.51 Å) [PtSe₆ octahedron, angles 85 to 95°]", "Se1": "1 Pt at 2.50 Å and 2 Pd at 2.51 Å", "Se2": "3 Pd (1 at 2.50 and 2 at 2.51 Å)", "Se3": "2 Pt at 2.51 Å and 1 Pd at 2.51 Å"}, "shortest_distances_of_other_pairs_Å": {"Pd–Pd": 3.68, "Pt–Pt": 3.68, "Pd–Pt": 3.68}, "lowest_mixture_of_other_formulas": [{"formula": "PdSe2", "space_group": "P-3m1", "share_of_atoms": 0.667, "formation_energy_eV_per_atom": -0.323, "structure_is_by_analogy": true}, {"formula": "PtSe2", "space_group": "P-3m1", "share_of_atoms": 0.333, "formation_energy_eV_per_atom": -0.443, "structure_is_from": "the Materials Project"}], "energy_above_that_mixture_meV_per_atom": 30}, "structure": {"cell": {"a": 11.607, "b": 3.682, "c": 10.236, "beta": 113.29}, "sites": [["Pd", "4i", 0.333, 0, 0.6666], ["Pt", "2a", 0, 0, 0], ["Se", "4i", 0.0076, 0, 0.2479], ["Se", "4i", 0.3258, 0, 0.4188], ["Se", "4i", 0.3411, 0, 0.9155]], "relaxed_in": "r²SCAN+rVV10", "before_relaxation": {"source": "a calculated one from the Alexandria database", "space_group": "C2/m", "cell": {"a": 12.481, "b": 3.747, "c": 10.558, "beta": 114.95}, "sites": [["Pd", "4i", 0.3334, 0, 0.6667], ["Pt", "2a", 0, 0, 0], ["Se", "4i", 0.0163, 0, 0.2469], ["Se", "4i", 0.3164, 0, 0.4194], ["Se", "4i", 0.3502, 0, 0.9148]]}}, "notes_on_the_results": {"notes": ["The states at the Fermi level are averaged over about 0.1 eV. Its bands overlap so little that this average may be what gives it most of them, so they and the Sommerfeld coefficient are only rough.", "Through its 6 Se, Pd shares edges with 4 Pd and 2 Pt. Through its 6 Se, Pt shares edges with 4 Pd and 2 Pt.", "The strongest bonds, judged by their lengths, form layers, and the shortest contact between those is Se–Se at 3.71 Å.", "The PdSe₂ in the mixture lies 9 meV per atom below a measured form, which is in space group Pbca (COD 1539273).", "No lower state came from starting with parallel spins.", "It has no gap, as the valence and conduction bands overlap, by at least 0.07 eV.", "With spin–orbit coupling it has no gap, as the valence and conduction bands overlap by at least 0.13 eV. Without it there is none, as they overlap by at least 0.07 eV. The two overlaps come from different k-points, so a change in them needn't all be the coupling's.", "Its bands, in r²SCAN+rVV10, touch or overlap only slightly, and that functional can close a real gap."]}, "run_times": {"relaxation_and_ground_state": ["The learned potential PET-MAD, first guess at the structure, which DFT may not use (9 atoms): 13 s on 4 vCPUs (AMD EPYC).", "r²SCAN+rVV10 single point, 2 runs (9 atoms): 18 s (48 k-points, spin-polarised) and 20 s (180 k-points, light settings) on 4 vCPUs (AMD EPYC).", "r²SCAN+rVV10 single point, 2 runs (9 atoms, 180 k-points, spin-polarised, light settings): 10 to 11 s each on 16 vCPUs (AMD EPYC).", "r²SCAN+rVV10 relaxation, 2 runs (9 atoms): 19 s (432 k-points, 4 steps) and 20 s (200 k-points, 7 steps) on 16 vCPUs (AMD EPYC).", "r²SCAN+rVV10 single point with band energies, 4 runs (9 atoms, 288 k-points): from 9 s (bands at 50 k-points) to 40 s (bands at 1,022 k-points) on 16 vCPUs (AMD EPYC), summing to 90 s.", "r²SCAN+rVV10 single point with density of states (9 atoms, 120 k-points, 960-point k-mesh for the density of states): 14 s on 16 vCPUs (AMD EPYC).", "r²SCAN+rVV10+SOC single point with density of states (9 atoms, 120 k-points, 960-point k-mesh for the density of states): 28 s on 16 vCPUs (AMD EPYC).", "r²SCAN+rVV10+SOC single point with band energies (9 atoms, 120 k-points, bands at 14 k-points): 18 s on 16 vCPUs (AMD EPYC).", "Together these used 59 vCPU-minutes."]}}